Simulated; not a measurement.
{"formula": "NiP4O11", "space_group": "P-1", "property": "magnetic ground state among collinear orders", "method": {"name": "r²SCAN+U (U = 2.4 eV on Ni)", "program": "dft", "known_error": "On oxides and halides with a U in our tests, it told rightly whether a magnet has a net moment or is an antiferromagnet in 158 of 184, missed measured ordered moments by 0.3 μB on average, and gave an order to 10 of 11 that really have none. Its competing phases and elements may have used one too. Put on one zero, their energies agreed within 0.13 meV per atom in nine of ten, but about one magnetic run in fifty ended in another state."}, "notes": ["The moments are spins alone, and a site's is that within a sphere whose radius is about 0.4 of its atom's shortest bond.", "A label such as Ni1 counts that element's sites, in the structure's order.", "A real form can lie above another if it is made at high pressure or temperature. DFT can also misrank two forms, as r²SCAN puts rutile above anatase, and hcp Co above bcc.", "In our tests on oxides of divalent Mn or Ni, the gap in r²SCAN with a U was mostly too narrow, by up to 1.8 eV."], "caution": "Some of these results are doubtful; see the notes after them.", "values": {"magnetic_order": "ferromagnetic", "kind_of_order_is_decided_in_this_method": false, "net_moment_μB_per_formula_unit": 2.0, "magnetisation_T": 0.12, "site_moments_μB": {"Ni1": 1.76, "Ni2": 1.75}, "list_of_orders": [{"order": "spins opposed in none of the Ni1–Ni2 pairs at 5.69 Å, none at 5.78 Å, none at 5.85 Å, none at 5.90 Å and all of the Ni2–Ni2 pairs at 6.08 Å", "energy_meV_per_magnetic_atom": -0.1}, {"order": "parallel spins", "energy_meV_per_magnetic_atom": 0}, {"order": "spins opposed in none of the Ni1–Ni2 pairs at 5.69 Å, none at 5.78 Å, all at 5.85 Å, none at 5.90 Å and all of the Ni2–Ni2 pairs at 6.08 Å", "energy_meV_per_magnetic_atom": 0.1}, {"order": "spins opposed in all of the Ni1–Ni2 pairs at 5.69 Å, none at 5.78 Å, none at 5.85 Å, none at 5.90 Å and none of the Ni2–Ni2 pairs at 6.08 Å", "energy_meV_per_magnetic_atom": 0.1}]}, "structure": {"cell": {"a": 9.082, "b": 9.118, "c": 10.604, "alpha": 108.9, "beta": 108.04, "gamma": 91.09}, "sites": [["Ni", "2i", 0.2296, 0.2716, 0.0037], ["Ni", "2i", 0.256, 0.7823, 0.5182], ["P", "2i", 0.0902, 0.9011, 0.257], ["P", "2i", 0.0919, 0.2272, 0.4136], ["P", "2i", 0.0915, 0.4502, 0.2548], ["P", "2i", 0.2399, 0.5725, 0.8892], ["P", "2i", 0.2618, 0.917, 0.0553], ["P", "2i", 0.4139, 0.1088, 0.786], ["P", "2i", 0.435, 0.2498, 0.573], ["P", "2i", 0.442, 0.5915, 0.7268], ["O", "2i", 0.031, 0.7597, 0.5238], ["O", "2i", 0.0607, 0.2008, 0.8103], ["O", "2i", 0.0685, 0.0839, 0.2754], ["O", "2i", 0.0817, 0.3352, 0.1159], ["O", "2i", 0.0878, 0.5203, 0.7557], ["O", "2i", 0.1316, 0.3692, 0.3745], ["O", "2i", 0.1779, 0.8617, 0.1416], ["O", "2i", 0.1953, 0.6, 0.3236], ["O", "2i", 0.1955, 0.0353, 0.9974], ["O", "2i", 0.2023, 0.9099, 0.3945], ["O", "2i", 0.2451, 0.5102, 0.0012], ["O", "2i", 0.2509, 0.2237, 0.5286], ["O", "2i", 0.2617, 0.7584, 0.9354], ["O", "2i", 0.2898, 0.9808, 0.6873], ["O", "2i", 0.313, 0.6476, 0.6381], ["O", "2i", 0.3723, 0.5245, 0.8248], ["O", "2i", 0.3907, 0.2337, 0.9053], ["O", "2i", 0.4059, 0.312, 0.1877], ["O", "2i", 0.436, 0.9707, 0.1513], ["O", "2i", 0.479, 0.4301, 0.6293], ["O", "2i", 0.4886, 0.1955, 0.7029], ["O", "2i", 0.4976, 0.8236, 0.5375]], "relaxed_in": "r²SCAN+U (U = 2.4 eV on Ni)", "starting_structure": "a measured one from the Crystallography Open Database"}, "ground_state": {"method": "r²SCAN+U", "program": "dft", "energy_above_hull_meV_per_atom": 6}, "notes_on_the_results": {"notes": ["By their coarse meshes of k-points, the list's energies can be several meV off.", "The lowest orders that were compared lie within 1 meV per magnetic atom of each other, so in this method the crystal would order only below about 10 K, if at all, unless other pairs of spins couple more strongly.", "The crystal lies 6 meV per atom above another structure of this formula, a measured one (COD 2003539) in space group P2_1/c.", "The magnetic order is undecided, since the lowest states are too close to rank with confidence. One of them has opposed spins and no net moment, and the values are for another.", "No state is clearly lower than this one, of those found from 35 collinear starts. The list's distances and energies, per Ni, are from rougher runs with fewer k-points, on the structure relaxed from parallel spins. With the full k-points, and relaxed only where that promised a gain, the best other state lies 0.1 meV per Ni lower. That is so slight that parallel spins are shown by convention. In the rougher runs, an opposed order at +0.3 meV per Ni has a gap in r²SCAN+U that is 0.14 eV wider than parallel spins'. The list leaves out further states, from +0.1 up."]}}